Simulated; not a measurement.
{"material": "amorphous Si₀.₉Sn₀.₁O₂ on monolayer MoSe₂", "family": "amorphous insulators on monolayer channels", "design": {"channel": "MoSe2", "host": "Si", "guest": "Sn", "share": 0.1, "nitrogen": 0}, "what": "one periodic stack of amorphous Si₀.₉Sn₀.₁O₂ and monolayer MoSe₂, with two interfaces", "formula": "Mo12Sn5H8O96Se24Si41", "method": "A stack is periodic, with one perfect trigonal prismatic sheet of 12 formula units between the two faces of a film of the insulator. The film was melted and quenched alone by the learned potential PET-MAD, with every mass set to 25 u, and four hydrogens on each face, which extra anions balance (two H₂O in an oxide). Restraints kept it within 21 Å, the anions apart, and each hydrogen on an anion near its face. That potential, with D3's dispersion, laid the sheet on the film and set the stack's height. Then r²SCAN+rVV10 relaxed its atoms for up to about eight steps at Γ, and r²SCAN at one other k-point lined up the sheet and the film's middle by the potentials at their atoms. The insulator's edges are medians over 6 cells of the glass alone, which PET-MAD quenched and r²SCAN relaxed. They are from PBE0 with 1/ε∞ of exact exchange, in one snapshot of PET-MAD's zero-point and 300 K vibrations. The sheet is cut from the 2H crystal, as r²SCAN+rVV10 relaxes that. Its edges are the free sheet's in HSE06, each moved as spin–orbit coupling moves r²SCAN's. The code is our DFT code, but for the crystal, the spin–orbit shifts and the glass's ε∞, which are VASP's.", "check_against_measurements": {"summary": "This method failed its check, against 20 barriers for holes by photoemission on MoS₂ and WS₂ of one or more layers. A change of insulator was 1.31 eV off (root mean square), where 0.5 was allowed and predicting no change gives 1.28. The values were 1.0 eV off, and the worst, one each of TiO₂ and ZnO, 2.5 eV. Three changes of channel on silica were 0.95 eV off, against 0.57. Six conduction edges by internal photoemission were from 0.4 eV too low to 1.4 eV too high. These figures are from before hydrogen was tethered to the anions in the melt. The channel's gap, which the barrier for electrons subtracts, is unchecked, as are the density, the permittivity and the bonds.", "properties": {}}, "caveats": ["The barriers rest on the dipoles of the film's faces, which the potential and the assumed amount of hydrogen set, and the standard errors leave that out. The potential feels no long-range field, and nothing keeps a film unpolarised. So a stack's barriers are for the film's middle, between faces whose own can differ by 2 eV. An insulator that is grown on a sheet may meet it quite differently, and its screening of the sheet's gap isn't included.", "A stack has a gap if r²SCAN gives it over 0.3 eV at its one k-point. The others are averaged in, and the mean is unsound if they are the majority.", "By our own rule, a cell is partly crystallised if its cations' strongest Bragg peak is over half a perfect crystal's. Glassy ones have 0.15 to 0.4 of it, and some lie between.", "The hybrid's gaps of these glasses can miss those of real films by about 2 eV either way. Silica's is 9.9 eV against a measured 8.9 (Afanas'ev and Stesmans, 2000).", "The quick quench leaves defects in some films, such as molecules of water, or silicon with under four anions."], "this_stack": {"electron_barrier_ev": 2.713, "hole_barrier_ev": 5.011, "r2scan_gap_at_one_k_point_ev": 1.086}, "mean_of_all_stacks": {"electron_barrier_ev": null, "hole_barrier_ev": null, "percent_with_a_gap": 43.75}, "partly_crystallised": false, "strongest_bragg_peak_of_the_cations": 0.19, "closest_pair_across_without_hydrogen": {"atoms": "Se–O", "angstrom": 3.02}, "hydrogens_on_no_anion": 0, "oxygens_with_two_or_more_hydrogens": 2, "silicons_with_under_four_anions": 0, "quench_ps": 14.4, "structure_from_learned_potential": {"lattice_angstrom": [[11.46, 0.0, 0.0], [-5.73, 9.924, 0.0], [0.0, 0.0, 27.677]], "sites_fractional": [["Mo", 0.1721, 0.6467, 0.0666], ["Se", 0.8389, 0.3144, 0.0061], ["Se", 0.8396, 0.3143, 0.1258], ["Mo", 0.3405, 0.9802, 0.0666], ["Se", 0.0059, 0.6466, 0.0066], ["Se", 0.0054, 0.6474, 0.1263], ["Mo", 0.1736, 0.1472, 0.0656], ["Se", 0.8398, 0.8131, 0.0057], ["Se", 0.8372, 0.8122, 0.1249], ["Mo", 0.3386, 0.4803, 0.0657], ["Se", 0.0066, 0.1476, 0.0058], ["Se", 0.0062, 0.1491, 0.124], ["Mo", 0.5066, 0.8133, 0.0664], ["Se", 0.1728, 0.482, 0.0059], ["Se", 0.1722, 0.4803, 0.1259], ["Mo", 0.506, 0.3138, 0.0659], ["Se", 0.1738, 0.9789, 0.0071], ["Se", 0.1729, 0.9804, 0.1255], ["Mo", 0.6719, 0.6461, 0.0656], ["Se", 0.3395, 0.3139, 0.0058], ["Se", 0.3389, 0.3136, 0.1254], ["Mo", 0.8393, 0.9797, 0.0653], ["Se", 0.5056, 0.6472, 0.006], ["Se", 0.5056, 0.646, 0.1259], ["Mo", 0.6733, 0.1475, 0.0662], ["Se", 0.3402, 0.813, 0.0073], ["Se", 0.3392, 0.8132, 0.1266], ["Mo", 0.8392, 0.4806, 0.0663], ["Se", 0.5062, 0.1467, 0.0065], ["Se", 0.5067, 0.1482, 0.1259], ["Mo", 0.0055, 0.8128, 0.0662], ["Se", 0.6728, 0.4798, 0.0061], ["Se", 0.6721, 0.4806, 0.1258], ["Mo", 0.0062, 0.3156, 0.0655], ["Se", 0.6724, 0.9803, 0.006], ["Se", 0.6743, 0.9804, 0.1255], ["O", 0.7152, 0.7064, 0.3361], ["O", 0.5202, 0.6931, 0.6625], ["O", 0.9029, 0.3852, 0.3907], ["Si", 0.867, 0.3947, 0.6536], ["O", 0.9925, 0.9676, 0.2104], ["O", 0.3599, 0.5771, 0.5101], ["O", 0.2328, 0.8901, 0.8169], ["Si", 0.3334, 0.5477, 0.3323], ["O", 0.1759, 0.4734, 0.6862], ["O", 0.336, 0.9385, 0.552], ["Si", 0.3127, 0.6427, 0.5517], ["O", 0.801, 0.5741, 0.5165], ["O", 0.3378, 0.8996, 0.3802], ["Si", 0.1352, 0.7776, 0.8556], ["O", 0.2963, 0.0236, 0.6377], ["O", 0.507, 0.1771, 0.587], ["Sn", 0.0494, 0.2524, 0.3128], ["Si", 0.7722, 0.9658, 0.8422], ["Si", 0.8649, 0.4613, 0.7539], ["O", 0.3571, 0.6373, 0.9011], ["Si", 0.9395, 0.125, 0.4893], ["O", 0.3857, 0.4851, 0.7247], ["O", 0.7833, 0.9, 0.7906], ["O", 0.4418, 0.9209, 0.2926], ["O", 0.1226, 0.0296, 0.7041], ["O", 0.8238, 0.948, 0.279], ["O", 0.6477, 0.6298, 0.8127], ["Si", 0.2334, 0.3707, 0.4202], ["O", 0.1904, 0.0241, 0.4029], ["O", 0.3165, 0.3609, 0.4652], ["Si", 0.8393, 0.1331, 0.6585], ["O", 0.677, 0.0644, 0.7582], ["O", 0.0682, 0.8107, 0.5438], ["O", 0.6701, 0.6745, 0.2408], ["O", 0.7759, 0.1103, 0.8425], ["Si", 0.1604, 0.5597, 0.6434], ["Si", 0.9764, 0.969, 0.2688], ["O", 0.9333, 0.2519, 0.2567], ["O", 0.2769, 0.7183, 0.7584], ["Sn", 0.1917, 0.9961, 0.7727], ["O", 0.0256, 0.5473, 0.749], ["O", 0.6782, 0.0637, 0.6661], ["O", 0.1202, 0.4102, 0.4343], ["O", 0.6911, 0.3114, 0.5198], ["O", 0.033, 0.8325, 0.6366], ["Si", 0.6467, 0.3137, 0.5754], ["O", 0.5641, 0.514, 0.5043], ["Si", 0.7906, 0.4478, 0.4889], ["Sn", 0.1772, 0.2179, 0.5696], ["Si", 0.0152, 0.95, 0.8622], ["O", 0.7015, 0.8766, 0.6033], ["O", 0.3322, 0.6879, 0.3395], ["O", 0.8852, 0.9648, 0.8779], ["O", 0.9351, 0.9433, 0.3749], ["O", 0.1984, 0.8728, 0.7146], ["Si", 0.0719, 0.0619, 0.4044], ["O", 0.6174, 0.8332, 0.8512], ["Si", 0.2973, 0.801, 0.7099], ["O", 0.9921, 0.8452, 0.2884], ["Si", 0.2046, 0.8883, 0.4082], ["Si", 0.4062, 0.4628, 0.5106], ["O", 0.006, 0.524, 0.6362], ["Si", 0.8316, 0.9843, 0.5746], ["Si", 0.6331, 0.3355, 0.2979], ["O", 0.647, 0.5988, 0.7201], ["O", 0.2086, 0.7949, 0.9074], ["O", 0.1434, 0.6178, 0.2295], ["Si", 0.5216, 0.6268, 0.713], ["Si", 0.2073, 0.8277, 0.5211], ["Si", 0.6715, 0.543, 0.7711], ["O", 0.0529, 0.0096, 0.8074], ["O", 0.8199, 0.5614, 0.7784], ["O", 0.1532, 0.2263, 0.3875], ["O", 0.5758, 0.6246, 0.5779], ["O", 0.8485, 0.5616, 0.3477], ["O", 0.8034, 0.4312, 0.6998], ["O", 0.6958, 0.1137, 0.3078], ["O", 0.8722, 0.1239, 0.6026], ["O", 0.1518, 0.2086, 0.6396], ["O", 0.761, 0.3187, 0.6116], ["Si", 0.1517, 0.5904, 0.7846], ["O", 0.8263, 0.3258, 0.7854], ["Si", 0.7824, 0.2205, 0.2605], ["O", 0.0903, 0.1164, 0.2891], ["O", 0.6353, 0.4435, 0.5872], ["Si", 0.082, 0.1493, 0.6901], ["O", 0.1494, 0.2598, 0.7325], ["Si", 0.16, 0.9368, 0.6664], ["O", 0.3556, 0.1638, 0.7733], ["O", 0.5535, 0.178, 0.7198], ["O", 0.0661, 0.7686, 0.3869], ["O", 0.4483, 0.9192, 0.7065], ["O", 0.2208, 0.8682, 0.465], ["Si", 0.5523, 0.0687, 0.2757], ["Si", 0.9625, 0.3646, 0.4414], ["O", 0.7648, 0.3521, 0.267], ["O", 0.2183, 0.536, 0.5939], ["O", 0.0496, 0.2291, 0.5274], ["O", 0.0052, 0.8015, 0.8633], ["O", 0.2447, 0.7175, 0.6608], ["O", 0.5094, 0.1831, 0.2827], ["O", 0.1375, 0.0392, 0.8998], ["Si", 0.7179, 0.1725, 0.8018], ["O", 0.9053, 0.1568, 0.3604], ["O", 0.8127, 0.0029, 0.5178], ["O", 0.6018, 0.455, 0.2882], ["O", 0.9656, 0.9653, 0.5779], ["O", 0.7363, 0.4446, 0.4345], ["O", 0.5803, 0.1771, 0.8141], ["Si", 0.4215, 0.8493, 0.3468], ["Sn", 0.9109, 0.7548, 0.35], ["Si", 0.9667, 0.8202, 0.5819], ["O", 0.2498, 0.1019, 0.5546], ["O", 0.0154, 0.0627, 0.4577], ["O", 0.1891, 0.4713, 0.7828], ["O", 0.3387, 0.4832, 0.3835], ["O", 0.8134, 0.7085, 0.5822], ["Si", 0.6369, 0.7633, 0.8011], ["Si", 0.6167, 0.6043, 0.2934], ["O", 0.4648, 0.5781, 0.3017], ["Si", 0.5147, 0.2249, 0.7706], ["Si", 0.3522, 0.0664, 0.5814], ["O", 0.8861, 0.2061, 0.4574], ["O", 0.6492, 0.1125, 0.2262], ["Si", 0.7908, 0.4323, 0.3824], ["Si", 0.2259, 0.4234, 0.7319], ["O", 0.1128, 0.6329, 0.8357], ["O", 0.9084, 0.2879, 0.675], ["Si", 0.5607, 0.7355, 0.6057], ["O", 0.9349, 0.4502, 0.482], ["Si", 0.5883, 0.0573, 0.7114], ["Si", 0.6791, 0.5756, 0.5521], ["O", 0.5354, 0.7308, 0.7564], ["O", 0.5734, 0.8886, 0.3662], ["O", 0.9195, 0.0738, 0.69], ["O", 0.3468, 0.3795, 0.5603], ["O", 0.1925, 0.4395, 0.3054], ["O", 0.2192, 0.6943, 0.5271], ["O", 0.5712, 0.3834, 0.7746], ["Sn", 0.7606, 0.977, 0.3417], ["O", 0.6584, 0.3185, 0.354], ["O", 0.4439, 0.7566, 0.581], ["H", 0.0046, 0.0482, 0.1948], ["H", 0.1446, 0.556, 0.253], ["H", 0.1246, 0.6775, 0.2481], ["H", 0.7163, 0.7719, 0.2422], ["H", 0.1552, 0.1284, 0.9075], ["H", 0.3068, 0.6836, 0.9047], ["H", 0.2228, 0.8724, 0.9258], ["H", 0.4442, 0.7056, 0.8893]]}, "structure_after_r2scan": {"lattice_angstrom": [[11.46, 0.0, 0.0], [-5.73, 9.924, 0.0], [0.0, 0.0, 27.677]], "sites_fractional": [["Mo", 0.1812, 0.6283, 0.0639], ["Se", 0.8469, 0.2951, 0.0033], ["Se", 0.8479, 0.2952, 0.1237], ["Mo", 0.3489, 0.9609, 0.0641], ["Se", 0.0138, 0.6271, 0.0038], ["Se", 0.0137, 0.6281, 0.1239], ["Mo", 0.1825, 0.1285, 0.063], ["Se", 0.8478, 0.794, 0.0026], ["Se", 0.8452, 0.7925, 0.1227], ["Mo", 0.347, 0.4613, 0.063], ["Se", 0.015, 0.1297, 0.0032], ["Se", 0.015, 0.1307, 0.1213], ["Mo", 0.5153, 0.7945, 0.0638], ["Se", 0.1813, 0.4634, 0.0029], ["Se", 0.1815, 0.4619, 0.1237], ["Mo", 0.5143, 0.2946, 0.0632], ["Se", 0.1824, 0.9599, 0.0046], ["Se", 0.1811, 0.9612, 0.1236], ["Mo", 0.6803, 0.6272, 0.0627], ["Se", 0.3483, 0.2951, 0.0029], ["Se", 0.3478, 0.295, 0.1232], ["Mo", 0.8473, 0.9604, 0.0627], ["Se", 0.5139, 0.6283, 0.003], ["Se", 0.5141, 0.6268, 0.1233], ["Mo", 0.6816, 0.1279, 0.0636], ["Se", 0.3493, 0.7944, 0.0043], ["Se", 0.3486, 0.7942, 0.1243], ["Mo", 0.847, 0.4612, 0.0637], ["Se", 0.5145, 0.1271, 0.0036], ["Se", 0.515, 0.1289, 0.1236], ["Mo", 0.0134, 0.7938, 0.0635], ["Se", 0.6811, 0.4607, 0.003], ["Se", 0.6802, 0.4615, 0.1235], ["Mo", 0.0149, 0.2976, 0.0629], ["Se", 0.6806, 0.9611, 0.0032], ["Se", 0.6826, 0.9611, 0.1236], ["O", 0.7135, 0.7049, 0.3389], ["O", 0.5142, 0.6989, 0.6631], ["O", 0.9039, 0.3891, 0.3916], ["Si", 0.8658, 0.4004, 0.6538], ["O", 0.9809, 0.9588, 0.2116], ["O", 0.3566, 0.581, 0.5108], ["O", 0.2315, 0.8976, 0.8175], ["Si", 0.3335, 0.5508, 0.3338], ["O", 0.172, 0.4768, 0.6871], ["O", 0.3336, 0.9427, 0.554], ["Si", 0.3111, 0.6472, 0.5527], ["O", 0.7974, 0.5745, 0.517], ["O", 0.3357, 0.902, 0.3811], ["Si", 0.131, 0.7856, 0.8563], ["O", 0.2918, 0.0298, 0.6388], ["O", 0.505, 0.1811, 0.5889], ["Sn", 0.0492, 0.2553, 0.3114], ["Si", 0.7724, 0.9761, 0.8426], ["Si", 0.8646, 0.4708, 0.7535], ["O", 0.3484, 0.6566, 0.8821], ["Si", 0.9385, 0.1279, 0.4905], ["O", 0.3827, 0.4944, 0.727], ["O", 0.7847, 0.9108, 0.7908], ["O", 0.4421, 0.9222, 0.2938], ["O", 0.1177, 0.0341, 0.7048], ["O", 0.8215, 0.9502, 0.2819], ["O", 0.647, 0.6395, 0.8122], ["Si", 0.2317, 0.3722, 0.4213], ["O", 0.1906, 0.0279, 0.4048], ["O", 0.3144, 0.3635, 0.4668], ["Si", 0.836, 0.1377, 0.6593], ["O", 0.6762, 0.0732, 0.7581], ["O", 0.067, 0.8171, 0.5442], ["O", 0.672, 0.6718, 0.2428], ["O", 0.7748, 0.1199, 0.8422], ["Si", 0.1599, 0.5652, 0.6445], ["Si", 0.9729, 0.9696, 0.2696], ["O", 0.9318, 0.2551, 0.2567], ["O", 0.2758, 0.7241, 0.7591], ["Sn", 0.1892, 0.0036, 0.7741], ["O", 0.0252, 0.5564, 0.7485], ["O", 0.6746, 0.068, 0.6661], ["O", 0.1189, 0.4119, 0.4362], ["O", 0.6857, 0.3128, 0.5203], ["O", 0.0304, 0.8361, 0.6371], ["Si", 0.6441, 0.3169, 0.5761], ["O", 0.5624, 0.5216, 0.5052], ["Si", 0.7878, 0.4484, 0.4894], ["Sn", 0.1762, 0.2233, 0.5706], ["Si", 0.0149, 0.9612, 0.8638], ["O", 0.7011, 0.8804, 0.6048], ["O", 0.3319, 0.6905, 0.3418], ["O", 0.8842, 0.9753, 0.8785], ["O", 0.9345, 0.9478, 0.3773], ["O", 0.1938, 0.8767, 0.7152], ["Si", 0.0713, 0.0647, 0.4063], ["O", 0.6183, 0.8438, 0.851], ["Si", 0.2945, 0.8073, 0.711], ["O", 0.9916, 0.8491, 0.291], ["Si", 0.204, 0.8918, 0.4095], ["Si", 0.4036, 0.4672, 0.5115], ["O", 0.0054, 0.5285, 0.636], ["Si", 0.8301, 0.989, 0.5759], ["Si", 0.6312, 0.3362, 0.2986], ["O", 0.6433, 0.6053, 0.7197], ["O", 0.2034, 0.8001, 0.9076], ["O", 0.1463, 0.6136, 0.2291], ["Si", 0.5184, 0.6345, 0.7139], ["Si", 0.2064, 0.8328, 0.5223], ["Si", 0.6691, 0.551, 0.771], ["O", 0.0554, 0.0234, 0.8091], ["O", 0.8181, 0.5705, 0.7773], ["O", 0.1523, 0.2281, 0.3896], ["O", 0.574, 0.6278, 0.58], ["O", 0.8506, 0.5656, 0.3489], ["O", 0.803, 0.44, 0.6993], ["O", 0.6957, 0.1179, 0.3084], ["O", 0.8697, 0.1289, 0.6034], ["O", 0.1484, 0.2144, 0.6403], ["O", 0.7607, 0.3242, 0.6115], ["Si", 0.1491, 0.598, 0.7858], ["O", 0.8246, 0.3351, 0.7851], ["Si", 0.7807, 0.223, 0.2599], ["O", 0.0888, 0.1189, 0.2884], ["O", 0.6331, 0.4472, 0.5877], ["Si", 0.0792, 0.155, 0.691], ["O", 0.1477, 0.2655, 0.7333], ["Si", 0.1557, 0.9417, 0.6676], ["O", 0.354, 0.1693, 0.771], ["O", 0.5558, 0.1887, 0.7192], ["O", 0.0626, 0.7721, 0.3901], ["O", 0.4443, 0.9284, 0.7078], ["O", 0.2235, 0.8732, 0.4663], ["Si", 0.551, 0.0698, 0.2763], ["Si", 0.961, 0.3659, 0.4422], ["O", 0.7622, 0.354, 0.2669], ["O", 0.2196, 0.541, 0.5954], ["O", 0.0472, 0.2338, 0.5288], ["O", 0.0022, 0.8114, 0.8625], ["O", 0.2443, 0.7231, 0.6617], ["O", 0.5077, 0.1836, 0.2839], ["O", 0.1361, 0.0471, 0.9016], ["Si", 0.7164, 0.1815, 0.8017], ["O", 0.9084, 0.1649, 0.3607], ["O", 0.8111, 0.0061, 0.519], ["O", 0.5972, 0.4543, 0.2912], ["O", 0.9653, 0.9716, 0.5793], ["O", 0.7353, 0.446, 0.435], ["O", 0.5783, 0.1851, 0.8135], ["Si", 0.4206, 0.852, 0.3481], ["Sn", 0.9095, 0.7585, 0.3518], ["Si", 0.9656, 0.8259, 0.5824], ["O", 0.2495, 0.1083, 0.555], ["O", 0.0157, 0.0655, 0.4601], ["O", 0.1828, 0.4762, 0.7839], ["O", 0.3374, 0.4856, 0.3851], ["O", 0.8121, 0.7149, 0.581], ["Si", 0.6377, 0.7743, 0.8011], ["Si", 0.6164, 0.6054, 0.2956], ["O", 0.4655, 0.5828, 0.3035], ["Si", 0.5137, 0.2333, 0.7699], ["Si", 0.3497, 0.0715, 0.5828], ["O", 0.884, 0.2067, 0.4578], ["O", 0.6473, 0.1125, 0.2269], ["Si", 0.7914, 0.4354, 0.3828], ["Si", 0.2221, 0.4292, 0.7335], ["O", 0.1037, 0.6402, 0.8352], ["O", 0.9046, 0.2925, 0.6759], ["Si", 0.5589, 0.7402, 0.6067], ["O", 0.9313, 0.449, 0.4834], ["Si", 0.5863, 0.065, 0.7117], ["Si", 0.6769, 0.5795, 0.5528], ["O", 0.5367, 0.7424, 0.7563], ["O", 0.5733, 0.8936, 0.3677], ["O", 0.9164, 0.0788, 0.6908], ["O", 0.3455, 0.3854, 0.5617], ["O", 0.1932, 0.4418, 0.3067], ["O", 0.2159, 0.6983, 0.5292], ["O", 0.5688, 0.3915, 0.7749], ["Sn", 0.7599, 0.9869, 0.343], ["O", 0.6609, 0.3199, 0.3544], ["O", 0.4442, 0.7625, 0.5807], ["H", 0.9964, 0.0375, 0.1935], ["H", 0.1468, 0.5508, 0.2523], ["H", 0.0952, 0.6492, 0.2446], ["H", 0.7143, 0.7687, 0.2412], ["H", 0.1385, 0.1212, 0.919], ["H", 0.3052, 0.6974, 0.8998], ["H", 0.2118, 0.8707, 0.9292], ["H", 0.4428, 0.7241, 0.8827]]}, "definitions": "The barrier for holes is the channel's valence edge less the insulator's, and that for electrons is the insulator's conduction edge less the channel's. By our own rule, the glass's valence edge passes over one filled level for every 20 anions, which in oxides usually puts it 0.2 to 0.7 eV under the highest, and with nitrogen can put it further. Its conduction edge passes over up to as many empty levels that are spread over fewer than ten atoms.", "notes_on_the_results": {"why_null": "Most of this design's stacks have no gap, so charge can cross their interfaces and pin the line-up. The mean barriers are left null, as are those of each stack with no gap."}, "run_times": ["r²SCAN and HSE06 on the channel in our DFT code, 2 runs (3 to 12 atoms): 10 to 58 s each on 16 vCPUs (AMD EPYC).", "melt, quench and vibrations of the glass with PET-MAD, 6 runs (117 atoms): 1,488 to 1,783 s each on 4 vCPUs (Intel Xeon).", "r²SCAN relaxation of the glass in our DFT code, 6 runs (117 atoms): 205 to 580 s each on 16 vCPUs (AMD EPYC, Intel Xeon).", "levels of the glass in our DFT code, once with HSE06 and twice with dielectric-dependent PBE0, 6 runs (117 atoms): 222 to 464 s each on 16 vCPUs (AMD EPYC).", "melt and quench of the film with PET-MAD, 16 runs (150 atoms): 1,483 to 2,950 s each on 4 vCPUs (AMD EPYC, Intel Xeon).", "relaxation of the sheet on the film with PET-MAD and D3, 16 runs (186 atoms): 388 to 868 s each on 4 vCPUs (AMD EPYC, Intel Xeon).", "r²SCAN+rVV10 relaxation of the stack in our DFT code, 16 runs (186 atoms): 90 to 1,015 s each on 16 vCPUs (AMD EPYC, Intel Xeon)."]}